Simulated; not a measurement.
{"property": "binding of a point defect to a dislocation", "host": "Ge", "host_structure": "diamond-cubic", "dislocation": "Lomer edge dislocation", "burgers_vector": "1/2⟨110⟩, 4.02 Å long", "line": "⟨110⟩", "glide_plane": "{001}", "form": "5/7 ring (rings as seen along the line)", "defect": "interstitial B", "series": ["Interstitials at the Lomer edge dislocation in Ge, by defect", "Interstitial B at the dislocations of Ge, by dislocation", "Interstitial B at the Lomer edge dislocation in diamond-cubic elements, by host"], "definition": "The defect's energy in the perfect crystal less that at its best place found at the core, each over the same cell without it, so that a positive value means attraction. The defect is defined by the atoms added and removed, and may take any shape. The main value has the Fermi level 12% of the way up each method's own gap, which is about as near to the middle as the clean cores stay neutral in HSE06, and on each side the charge that HSE06 makes stable there, among those found. The cores' own bands keep their filling.", "cell": "A periodic cell of 560 atoms, 16.1 Å long along the line, has two straight dislocations of opposite sign. Each lies 20 Å from the nearest other, and the cell was strained to cancel its mean stress, except along the line. One dislocation takes the defect.", "method": "Plane-wave PAW DFT in our DFT code, at 0 K, with no vibrations or spin–orbit coupling. Every run has a cutoff of 330 eV (the middle of its fade, and below the program's default for many elements), with our DFT code's larger frozen core for Ge, and Gaussian smearing of 0.01 eV. r²SCAN relaxed the structures, at its own lattice. The values in HSE06 and a dielectric-dependent r²SCAN hybrid (5.6% exact exchange, which is 1/ε∞ in r²SCAN) are single points on those. Each supercell's energy follows our DFT code's search for lower electronic states, magnetic ones included. The reference is a perfect supercell of 576 atoms with the same length along the line. Forces are under 0.02 eV/Å, at the k-point (¼, ¼, ¼). Charged cells have Kumagai and Oba's correction, with r²SCAN's static permittivity (a mean of 17.7), and the two cells are aligned by the potential at the atoms farthest from the cores. A charge counts only where our own test finds its carriers bound to the defect, and not spread through the cell or along a core. A carrier that only a hybrid's own relaxation would trap is missed.", "search": "At the core the learned potential PET-MAD made 96 relaxations, from unlike hollows and other places and from random leaps. At each charge of the main search another learned potential relaxed 76 starts. In 96 more in all, the interstitial had changed places with a near atom. DFT relaxed 15 structures: the lowest of those, and at other charges its own lowest. The perfect crystal was searched likewise, with 20 in DFT.", "known_errors": "This kind of calculation missed its small check against measurements. In Si, r²SCAN binds neutral O 44% and neutral B 90% more strongly than measured, and neutral Au 53% more weakly, though measurements average over sites. A weaker check of sites, mostly against images of nitride alloys, passed with 9 of 10: in eight cases in GaN, AlN and diamond (four from one experiment) r²SCAN puts the solute on the observed side of the core, as its size alone would, and in GaN it picks the dislocation that gathers more Al, but not the one that gathers more Mg. Binding energies in other hosts, and the charge levels, are unchecked. In 15 repeats, a cell with 1.8 times the atoms changed r²SCAN's binding by 0.025 eV (3%) on average, and by up to 0.08 eV (20%) for a charged dopant in GaAs. In 5, a longer line changed it by 0.016 eV (1%) on average. In 29 random cases, two searches from different seeds, one twice as wide and neither with exchanges of atoms, gave main values within 0.05 eV in 25. For a vacancy and an interstitial in SiC they differed by 0.6 and 0.7 eV (19 and 66%). In 6 cases the energy at some charge differed by over 0.1 eV, so the other charges and the levels are less sure. On 67 bindings in 14 semiconductors, r²SCAN in VASP differed by 0.024 eV (2%) on average, and at most by 0.18 eV (43%), for Cu in InP. That leaves out five in which VASP ended in another spin state, and those in which it gave no value. In 58 tests of r²SCAN, PBEsol and RPBE on small cells, these settings gave forces within 0.5% of those at 600 eV with the default cores.", "doubts": ["Some of these results are doubtful; see the notes after them."], "charge": {"at_the_core": -1, "in_the_perfect_crystal": 1}, "binding_energy_eV": {"r²SCAN": 2.09, "HSE06": 1.93, "dielectric-dependent r²SCAN hybrid": 1.92}, "agreement": "All find attraction. They span 0.17 eV, or 9% of their mean size.", "by_charge": {"+3": {"r²SCAN at the core": "not calculated", "r²SCAN in the perfect crystal": "leaves holes in a band"}, "+1": {"r²SCAN at the core": "leaves holes in a band", "r²SCAN in the perfect crystal": "3 Ge at 1.92–2.03 Å, 0.0 μB"}, "0": {"r²SCAN at the core": "leaves holes in a band", "r²SCAN in the perfect crystal": "3 Ge at 1.95–2.02 Å, 1.0 μB"}, "−1": {"r²SCAN at the core": "4 Ge at 2.06–2.09 Å, 0.0 μB", "r²SCAN in the perfect crystal": "3 Ge at 1.99–2.02 Å, 0.0 μB", "binding_eV": {"r²SCAN": 2.64, "HSE06": 2.77}}, "−2": {"r²SCAN at the core": "4 Ge at 2.06–2.09 Å, 1.0 μB, but not stable while the clean core is neutral, so the core itself may hold these carriers", "r²SCAN in the perfect crystal": "not calculated"}, "−3": {"r²SCAN at the core": "leaves electrons in a band", "r²SCAN in the perfect crystal": "leaves electrons in a band"}}, "charge_levels": {"about": "Transitions between the charges that count, in eV above the perfect crystal's valence edge, so with no shallow, hydrogen-like ones. HSE06 has only the charges that r²SCAN makes stable, or nearly so, in or near its gap, at the core or in the crystal. The core's are given only within the window in which the clean core stays neutral, as judged by the clean array's bands and by opening a bond to trap two carriers.", "HSE06": {"crystal's_gap": 0.77, "in_the_perfect_crystal": {"+1/0": 0.46, "0/−1": 0.57}, "window": [0.05, 0.14], "at_the_core": "none found", "binding_eV_with_the_Fermi_level_at_the_window's_ends": [1.84, 2.02]}}, "structures_in_r²SCAN": {"about": "Of the main states. Atoms are given in Å from the guest, with z along the line, and at the core y normal to {001}. The crystal's nearest neighbours are 2.46 Å apart. An interstitial's clean site is the six nearest atoms of the clean cell. A Löwdin charge depends on its basis, and suits only a comparison of the two places.", "clean_core": {"period_ang": 4.02, "in_8.03_ang_of_line": {"rings_of_3_4_5_or_7_atoms": {"5": 4, "7": 4}, "atoms_without_their_four_usual_neighbours": {}}, "shortest_and_longest_bonds_ang": {"Ge–Ge": [2.37, 2.69]}, "least_and_greatest_bond_angle_deg": [97, 129]}, "at_the_core": {"ang_from_the_core's_middle": 4.5, "side": "the extra half-plane's (compressed)", "clean_site's_Voronoi_volume_percent_over_the_crystal's": -6.3, "electron's_potential_energy_at_the_clean_site_over_the_far_atoms'_eV": 0.3, "nearest_atoms": "4 Ge at 2.06–2.09 Å", "host_atoms_that_moved_over_0.3_bonds": 3, "Lowdin_charge_e": -0.65, "moment_added_to_the_cell_muB": 0.0, "charge_correction_eV": 0.04, "atoms": ["B 0.00 0.00 0.00", "Ge -1.58 -1.31 0.01", "Ge 1.57 -1.34 0.00", "Ge 0.00 1.15 -1.74", "Ge 0.00 1.16 1.74", "Ge -1.25 -2.75 1.97", "Ge 1.24 -2.76 1.97", "Ge -1.28 -2.78 -1.96", "Ge 1.23 -2.81 -1.96", "Ge 3.70 -0.23 0.00", "Ge -3.72 -0.21 0.01", "Ge -1.93 2.58 -1.97", "Ge 1.93 2.57 -1.97", "Ge 1.93 2.58 1.97", "Ge -1.92 2.58 1.98", "Ge -0.01 0.06 -3.91", "Ge 0.00 0.07 3.92"]}, "in_the_perfect_crystal": {"nearest_atoms": "3 Ge at 1.92–2.03 Å", "host_atoms_that_moved_over_0.3_bonds": 1, "Lowdin_charge_e": -0.41, "moment_added_to_the_cell_muB": 0.0, "charge_correction_eV": 0.04, "atoms": ["B 0.00 0.00 0.00", "Ge -1.57 1.11 0.00", "Ge 1.61 1.23 0.00", "Ge -0.62 -1.93 0.00", "Ge 2.71 0.56 -2.08", "Ge 2.71 0.56 2.08", "Ge 0.37 -2.74 2.08", "Ge 0.37 -2.74 -2.08", "Ge -2.27 1.60 -2.23", "Ge -2.27 1.60 2.23", "Ge 2.67 -1.89 -2.04", "Ge 2.67 -1.89 2.04", "Ge -3.08 -2.56 0.00", "Ge 1.38 3.75 0.00", "Ge -0.86 0.61 -4.01", "Ge -0.86 0.61 4.01"]}}, "notes_on_the_results": {"doubts": ["Atoms over two bonds from the defect moved by up to 3.6 Å, so the core has shifted or been rebuilt, and the value holds for one defect in each 16 Å of line.", "In r²SCAN the clean cell would itself take up charge at that Fermi level, so the neutral line isn't the true reference there.", "Our DFT code warned of gap_may_close in HSE06 and the dielectric-dependent r²SCAN hybrid.", "So whatever happens over about 5 Å from a core may owe more to the cell than to a lone dislocation."]}, "run_times": ["r²SCAN relaxation of the host alone in the dipole's cell, with a search for lower electronic states, in our DFT code (560 atoms): 370 s on 32 vCPUs (AMD EPYC).", "a search of a defect's sites and shapes, with the learned potential PET-MAD, 2 runs (560 to 576 atoms): 413 to 606 s each on 16 vCPUs (AMD EPYC, Intel Xeon).", "r²SCAN relaxation of the defect in the dipole's cell, with a search for lower electronic states, in our DFT code, 15 runs (561 atoms): 37 to 155 s each on one H100.", "relaxations with a learned potential, and not DFT, 16 runs (561 to 577 atoms): 6 to 26 s each on one shared H100.", "r²SCAN relaxation of the host after the guest has left, in the dipole's cell, with a search for lower electronic states, in our DFT code, 4 runs (560 atoms): 50 to 67 s each on one H100.", "HSE06 single point of the defect in the dipole's cell, with a search for lower electronic states, in our DFT code, 2 runs (561 atoms): 50 to 57 s each on one H100.", "HSE06 single point of the host alone in the dipole's cell, with a search for lower electronic states, in our DFT code (560 atoms): 45 s on one H200.", "r²SCAN relaxation of carriers that the clean core traps, in the dipole's cell, with a search for lower electronic states, in our DFT code, 2 runs (560 atoms): 383 to 656 s each on 32 vCPUs (AMD EPYC).", "dielectric-dependent r²SCAN hybrid single point of the defect in the dipole's cell, with a search for lower electronic states, in our DFT code (561 atoms): 62 s on one H100.", "dielectric-dependent r²SCAN hybrid single point of the host alone in the dipole's cell, with a search for lower electronic states, in our DFT code (560 atoms): 55 s on one H200.", "r²SCAN relaxation of the host alone in the perfect supercell, with a search for lower electronic states, in our DFT code (576 atoms): 359 s on 32 vCPUs (AMD EPYC).", "r²SCAN relaxation of the defect in the perfect supercell, with a search for lower electronic states, in our DFT code, 20 runs (577 atoms): 28 to 231 s each on one H100.", "HSE06 single point of the defect in the perfect supercell, with a search for lower electronic states, in our DFT code, 3 runs (577 atoms): 50 to 56 s each on one H100.", "HSE06 single point of the host alone in the perfect supercell, with a search for lower electronic states, in our DFT code (576 atoms): 46 s on one H200.", "dielectric-dependent r²SCAN hybrid single point of the defect in the perfect supercell, with a search for lower electronic states, in our DFT code (577 atoms): 65 s on one H100.", "dielectric-dependent r²SCAN hybrid single point of the host alone in the perfect supercell, with a search for lower electronic states, in our DFT code (576 atoms): 62 s on one H200."]}